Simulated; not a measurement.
{"formula": "Sr2OI2", "space_group": "Ibam", "property": "infrared spectrum", "method": {"name": "r²SCAN+rVV10, from the harmonic vibrations at Γ and the Born charges, with the response to a field in r²SCAN", "program": "dft", "known_error": "In our tests of r²SCAN on 200 measured infrared and Raman lines of 41 crystals, half of the frequencies were within 1.6% and nine in ten within 7%, soft ones worst, but no intensity was compared with a measurement."}, "notes": ["By symmetry, the optical modes are 4Ag + 5B1g + 3B2g + 3B3g, seen in Raman spectra alone; 2B1u + 4B2u + 4B3u, seen in infrared spectra alone; and 2Au, seen in neither.", "Only a few kinds of bond are examined in naming a mode's motion, so it may also stretch others.", "The lines are at their harmonic, transverse frequencies. Stability away from Γ wasn't calculated. Intensities are areas, averaged over directions and for a mole of the formula as it's written. A relative one has the largest as 100, and is null where symmetry forbids the line. Brackets give the direction of the field that is absorbed. Only the main shares of the kinetic energy are given.", "The values leave out spin–orbit coupling.", "The remaining notes are on the crystal's structure and ground state.", "The gap in r²SCAN+rVV10 is typically 20 to 30% too narrow, by our tests.", "With spin–orbit coupling a gap in r²SCAN+rVV10 is usually too narrow, so it needn't be nearer the real one than the gap without."], "structure": {"cell": {"a": 7.379, "b": 13.063, "c": 6.485}, "sites": [["Sr", "8j", 0.1719, 0.0902, 0], ["O", "4a", 0, 0, 0.25], ["I", "8j", 0.1513, 0.3493, 0]], "relaxed_in": "r²SCAN+rVV10", "starting_structure": "a measured one from the Crystallography Open Database"}, "values": {"infrared_active_lines": 10, "strongest_line_cm-1": 353, "its_intensity_km_per_mol": 632, "total_intensity_km_per_mol": 1739, "highest_polar_longitudinal_frequency_cm-1": 433, "lines": [{"frequency_cm-1": 50, "symmetry": "B3u (∥ a)", "relative_intensity": 4, "raman_active": false, "kinetic_energy": "I 72%, Sr 26%"}, {"frequency_cm-1": 56, "symmetry": "B3g", "relative_intensity": null, "raman_active": true, "kinetic_energy": "I 99%"}, {"frequency_cm-1": 59, "symmetry": "B1g", "relative_intensity": null, "raman_active": true, "kinetic_energy": "I 89%"}, {"frequency_cm-1": 66, "symmetry": "B2u (∥ b)", "relative_intensity": 1, "raman_active": false, "kinetic_energy": "I 85%"}, {"frequency_cm-1": 67, "symmetry": "B1u (∥ c)", "relative_intensity": 9, "raman_active": false, "kinetic_energy": "Sr 53%, I 43%"}, {"frequency_cm-1": 68, "symmetry": "Ag", "relative_intensity": null, "raman_active": true, "kinetic_energy": "I 84%, Sr 16%"}, {"frequency_cm-1": 69, "symmetry": "Ag", "relative_intensity": null, "raman_active": true, "kinetic_energy": "I 73%, Sr 27%"}, {"frequency_cm-1": 72, "symmetry": "B1g", "relative_intensity": null, "raman_active": true, "kinetic_energy": "Sr 87%"}, {"frequency_cm-1": 81, "symmetry": "B1g", "relative_intensity": null, "raman_active": true, "kinetic_energy": "I 98%"}, {"frequency_cm-1": 83, "symmetry": "B3u (∥ a)", "relative_intensity": 9, "raman_active": false, "kinetic_energy": "I 66%, Sr 34%"}, {"frequency_cm-1": 85, "symmetry": "Au", "relative_intensity": null, "raman_active": false, "kinetic_energy": "I 100%"}, {"frequency_cm-1": 88, "symmetry": "B2g", "relative_intensity": null, "raman_active": true, "kinetic_energy": "I 91%"}, {"frequency_cm-1": 90, "symmetry": "B2u (∥ b)", "relative_intensity": 0, "raman_active": false, "kinetic_energy": "Sr 88%"}, {"frequency_cm-1": 108, "symmetry": "B2g", "relative_intensity": null, "raman_active": true, "kinetic_energy": "Sr 87%"}, {"frequency_cm-1": 109, "symmetry": "Ag", "relative_intensity": null, "raman_active": true, "kinetic_energy": "Sr 57%, I 43%"}, {"frequency_cm-1": 110, "symmetry": "B3g", "relative_intensity": null, "raman_active": true, "kinetic_energy": "Sr 96%"}, {"frequency_cm-1": 112, "symmetry": "B2u (∥ b)", "relative_intensity": 14, "raman_active": false, "kinetic_energy": "Sr 50%, I 48%"}, {"frequency_cm-1": 124, "symmetry": "B3u (∥ a)", "relative_intensity": 0, "raman_active": false, "kinetic_energy": "Sr 95%"}, {"frequency_cm-1": 162, "symmetry": "B1g", "relative_intensity": null, "raman_active": true, "kinetic_energy": "Sr 97%"}, {"frequency_cm-1": 170, "symmetry": "Au", "relative_intensity": null, "raman_active": false, "kinetic_energy": "Sr 100%"}, {"frequency_cm-1": 197, "symmetry": "Ag", "relative_intensity": null, "raman_active": true, "kinetic_energy": "Sr 100%"}, {"frequency_cm-1": 286, "symmetry": "B2g", "relative_intensity": null, "raman_active": true, "kinetic_energy": "O 96%", "motion": "stretches Sr–O"}, {"frequency_cm-1": 314, "symmetry": "B3g", "relative_intensity": null, "raman_active": true, "kinetic_energy": "O 96%", "motion": "stretches Sr–O"}, {"frequency_cm-1": 353, "symmetry": "B1u (∥ c)", "relative_intensity": 100, "raman_active": false, "kinetic_energy": "O 93%", "motion": "stretches Sr–O"}, {"frequency_cm-1": 362, "symmetry": "B2u (∥ b)", "relative_intensity": 60, "raman_active": false, "kinetic_energy": "O 91%", "motion": "stretches Sr–O"}, {"frequency_cm-1": 377, "symmetry": "B3u (∥ a)", "relative_intensity": 79, "raman_active": false, "kinetic_energy": "O 93%", "motion": "stretches Sr–O"}, {"frequency_cm-1": 456, "symmetry": "B1g", "relative_intensity": null, "raman_active": true, "kinetic_energy": "O 98%", "motion": "stretches Sr–O"}]}, "ground_state": {"method": "r²SCAN+rVV10", "program": "dft", "energy_above_hull_meV_per_atom": 0, "magnetic_order": "none"}, "notes_on_the_results": {"notes": ["The Born charges, as means over directions and each element's atoms, are 2.54 for Sr, −2.58 for O and −1.25 for I."]}, "run_times": {"this_property": ["r²SCAN+rVV10 finite-difference Γ-point phonons with their ground state (10 atoms, 32 k-points): 28 s on 16 vCPUs (AMD EPYC).", "r²SCAN DFPT permittivity and Born charges with their ground state (10 atoms, 32 k-points, further k-points of its own for the field's response): 10 s on 16 vCPUs (AMD EPYC).", "Together these used 10 vCPU-minutes."]}}